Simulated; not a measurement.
{"step": "SiH3CH3* → CH3* + SiH3*", "covered_by": "O*, 15 in the cell, or 12.1 a nm²", "face": "tetragonal MoSi₂(112)", "about": "Part of a network of reactions for the thermal atomic layer deposition of MoSi2 on itself. The slab was cut from the crystal at rev-vdW-DF2's lattice (a = 3.215, c = 7.867 Å), and is 8.3 Å thick, with its lowest 57% of atoms held and Si outermost. In rev-vdW-DF2 it had the lowest surface energy of 19 endings of 9 low-index faces that aren't polar, each in its smallest cell, at chemical potentials midway between those of the film's equilibria with its two neighbouring solids. In rev-vdW-DF2's tests of this slab with Cl, CO and an adatom, a finer k-mesh than the energies' moved an energy of adsorption by up to 0.02 eV (1.8%), a wider cell (where the site was the same) by 0.03 eV (2.3%), and more held layers by 0.09 eV (7.4%), where the percentages are of those energies' mean size. Its outer atoms shift off their symmetric places, in patterns that lie within 0.02 eV a cell of one another. The film is taken to be this form of the crystal, though it may grow in another, or be amorphous.", "method": "Plane-wave PAW DFT in our DFT code. rev-vdW-DF2 made the structures and vibrations, from starts that learned potentials proposed, and r²SCAN+rVV10, optB88-vdW and RPBE are single points on those structures. optB88-vdW is close kin to rev-vdW-DF2, so their agreement shows little. RPBE has no dispersion, so it binds large fragments too weakly, to the slab and to each other. A star marks what is adsorbed. Energies are electronic, with no zero-point energy unless they say so. PET-MAD ran with D3 dispersion. The slab is Mo24Si60, with its lowest 48 atoms held, in a cell of 1.24 nm² by 25 Å, with a dipole correction. Its k-mesh is 2×2 shifted for structures and 3×3 for energies, which are extrapolated from a Gaussian smearing of 0.2 eV. Each energy had a search for lower electronic states. rev-vdW-DF2's also tested for a magnet, and the other methods have spin only where it found one. In a bond or a structure the slab's atoms are marked (s) and the layer's (l), and z is from the slab's highest atom under the layer alone. Atoms count as bonded within 1.22 times the sum of their covalent radii plus 0.1 Å, and hollows of different stacking aren't told apart. Wavenumbers are with the slab held still, so by the reduced mass the stretch of a bond to one of its atoms is too low, by up to about half where that atom is much the lighter. The layer is held still too, so the stretch of a heavy atom's bond to one of its light atoms can be several times too low. The layer's copies are spectators, and whatever the equation names is added to them. Every structure has that same count, which stay whole on the slab but are arranged anew, and its energy is taken against the layer alone, as its own search arranged it, which needn't be the lowest way. What is added can squeeze the spectators into the rest of a small cell, which can cost more than on a wide face at this coverage. Only a metal atom that is added, bare or in a complex, may bond to spectators, and not if one of its ligands is their like. Any other bond to one counts as another species, and so as another step. Whether such a layer would form, or last at a process's temperature, isn't tested here. Each reactant and product is at its lowest found, in a cell of its own with the whole layer. But SiH3CH3* was sought by landing the free molecule, so a lower form may lie behind a barrier. A path may pass through such a form, and the values still count from the given one.", "the_layer_alone_in_rev-vdW-DF2": {"copies_by_their_bonds": {"O to 2 Si": 9, "O to 1 Mo and 2 Si": 6}, "it_rebuilds_the_face": "It moves atoms of the slab by up to about 1.5 Å."}, "search": "The learned potential PET-MAD began 18 scans and 40 guesses with the bonds half made, tried tops in 112 further arrangements of the spectators, and refined the lowest. A further search put DFT's top on the clean face among the spectators. DFT tried only the lowest few paths, and a lower one may exist. Moves between sites, of the spectators too, are taken to be faster than the step.", "known_errors": ["Against 15 barriers of small molecules on Ru, Rh, Ir and NiAl, derived from measurements (three are those of functionals that match molecular beams, one of them RPBE), the mean absolute error was 0.41 eV (46% of the mean size) in rev-vdW-DF2, 0.50 (55%) in r²SCAN+rVV10, 0.35 (39%) in optB88-vdW and 0.16 (18%) in RPBE. On average rev-vdW-DF2 put the 7 from the gas 0.56 eV (77%) too low, the 5 splittings on the surface 0.29 eV (31%) too low and the 3 recombinations 0.28 eV (22%) too high. In rev-vdW-DF2, 29 differences between them of over 0.2 eV (0.87 on average) were 58% off, and 86% had the right sign. So rev-vdW-DF2 missed our pass mark (0.2 eV and 25%, with differences under 50% off and 85% right in sign). RPBE met it. Trends between faces are barely tested. No measured case had a halogen, a precursor or a large ligand, or was on Mo or a silicide.", "That check is of clean faces. Among spectators only two values were checked, water's binding among O on Ru and CO's barrier to burning among O on Rh (with 0.44 of a layer, against the measured 0.5), and the mean absolute error was 0.18 eV (20% of the mean size) in rev-vdW-DF2, 0.33 (37%) in r²SCAN+rVV10, 0.18 (21%) in optB88-vdW and 0.27 (30%) in RPBE. These are too few for a pass.", "A lower arrangement may exist. A fragment that is no step's reactant has seldom had such a start.", "Of 161 random states and tops on covered faces, a search twice as long from another seed found one lower by over 0.1 eV for 29 (18%), by 1.12 eV at most, and only a higher one for 25. It found one for 1 of the 2 that had none.", "In 14 random cases with no spin in the narrower cells, VASP's r²SCAN+rVV10 gave the saddles' heights over their two ends within 0.008 eV of this program's on average (1.0% of their mean size), and 0.04 eV at worst."], "outcome": "On the lowest proposed path DFT couldn't converge this step's saddle, so the barrier is only an estimate, which may be too high or too low. The top is no stationary point: DFT relaxed it with its reacting coordinates held where PET-MAD's path was highest, and with springs on any other bond within the adsorbate that was about to part. ", "top_above_the_reactants_eV": {"clean": {"rev-vdW-DF2": 1.24, "r²SCAN+rVV10": 1.25, "optB88-vdW": 1.35, "RPBE": 1.48}}, "top_above_the_free_molecule_eV": {"clean": {"rev-vdW-DF2": 0.93, "r²SCAN+rVV10": 0.93, "optB88-vdW": 0.97, "RPBE": 1.62}}, "top_above_the_products_eV": {"clean": {"rev-vdW-DF2": 2.34, "r²SCAN+rVV10": 2.49, "optB88-vdW": 2.43, "RPBE": 2.56}}, "reaction_energy_eV": {"covered": {"rev-vdW-DF2": -0.58, "r²SCAN+rVV10": -0.92, "optB88-vdW": -0.43, "RPBE": -0.23, "range": "0.69 eV, 128% of their mean size (0.49 eV without RPBE)", "signs": "agree"}, "clean": {"rev-vdW-DF2": -1.09, "r²SCAN+rVV10": -1.25, "optB88-vdW": -1.08, "RPBE": -1.08}}, "in_rev-vdW-DF2": {"apart": {"SiH3CH3*": "H to 1 Si", "CH3*": "C to 1 Si", "SiH3*": "Si to 1 Mo and 2 Si; H to 1 Si"}, "at_the_top": {"bonds_to_the_slab_Å": {"C1–Si(s)": [1.95], "Si5–Si(s)": [2.59, 2.64], "Si5–Mo(s)": [2.71], "H8–Si(s)": [1.61]}, "own_bonds_Å": {"C1–H2": 1.1, "C1–H3": 1.11, "C1–H4": 1.1, "C1–Si5": 2.24, "Si5–H6": 1.49, "Si5–H7": 1.51, "Si5–H8": 1.77}, "bader_charge_e": -0.73, "bader_charges_e": {"C1": -0.86, "H2": 0.11, "H3": 0.01, "H4": 0.07, "Si5": 1.81, "H6": -0.57, "H7": -0.62, "H8": -0.68}, "work_function_eV": {"the_layer_alone": 5.82, "with_it": 5.48}, "wavenumbers_cm-1": "154 188 196 214 242 289 486 501 637 700 741 797 875 907 1150 1286 1344 1411 1610 2054 2160 2837 2954 3030", "to_the_nearest_spectators_Å": ["H2–O(l) 2.16", "H8–O(l) 2.64", "H8–O(l) 2.65"], "structure_Å": "C1 0.00 0.00 1.66; H2 -1.02 0.36 1.46; H3 -0.28 -1.03 1.97; H4 0.41 0.50 2.54; Si5 1.29 -1.72 1.02; H6 2.22 -1.15 2.03; H7 0.47 -2.79 1.70; H8 2.58 -2.90 0.73; Si(s) 0.87 0.63 0.03; Mo(s) 1.27 -1.26 -1.64; Si(s) -0.24 -2.97 -0.73; Si(s) 3.84 -2.66 -0.22; O(l) -2.86 -0.25 0.49; O(l) 5.11 -2.18 0.74; O(l) 2.12 -5.51 0.71"}}, "notes": ["SiH3CH3* is bound differently on the clean face (no bond to the slab), so the two faces' values are of unlike states."], "doubts": ["Some of these results are doubtful; see the notes after them."], "notes_on_the_results": {"doubts": ["SiH3CH3*, with the layer, moves an atom of the slab by about 1.45 Å, so it doesn't simply lie on the face as that was cut.", "CH3*, with the layer, moves an atom of the slab by about 1.88 Å, so it doesn't simply lie on the face as that was cut.", "SiH3*, with the layer, moves an atom of the slab by about 1.46 Å, so it doesn't simply lie on the face as that was cut.", "The top, with the layer, moves an atom of the slab by about 1.45 Å, so it doesn't simply lie on the face as that was cut.", "The clean face's top moves distant atoms of the slab by up to 0.45 Å, so its energy may include a change of the face itself."]}, "run_times": ["a search for a fragment's layers with the learned potential PET-MAD (105 atoms): 2,355 s on 16 vCPUs (AMD EPYC).", "anneals by molecular dynamics, and relaxations with a learned potential, and not DFT (99 atoms): 109 s on one shared H100.", "relaxations with a learned potential, and not DFT (99 atoms): 1 s on one shared H100.", "rev-vdW-DF2 relaxation of a slab in our DFT code, 5 runs (99 atoms): 56 to 167 s each on 16 vCPUs (AMD EPYC, Intel Xeon).", "rev-vdW-DF2 single point on a slab in our DFT code, with a search for lower electronic states, 3 runs (99 to 107 atoms): 24 to 220 s each on 16 vCPUs (AMD EPYC).", "a search for a fragment's poses with the learned potential PET-MAD (92 atoms): 334 s on 16 vCPUs (AMD EPYC).", "a search for a step's saddles with the learned potential PET-MAD, 3 runs (92 to 107 atoms): 1,939 to 2,993 s each on 16 vCPUs (AMD EPYC, Intel Xeon).", "a search for a fragment's poses among spectators with the learned potential PET-MAD (107 atoms): 1,254 s on 16 vCPUs (Intel Xeon).", "rev-vdW-DF2 search for a saddle and its ends in our DFT code, with the learned potential PET-MAD choosing the steps, 2 runs (107 atoms): 859 to 3,961 s each on 16 vCPUs (AMD EPYC, Intel Xeon).", "r²SCAN+rVV10 single point on a slab in our DFT code, with a search for lower electronic states, 2 runs (99 to 107 atoms): 122 to 263 s each on 16 vCPUs (AMD EPYC, Intel Xeon).", "optB88-vdW single point on a slab in our DFT code, with a search for lower electronic states, 2 runs (99 to 107 atoms): 39 to 116 s each on 16 vCPUs (AMD EPYC, Intel Xeon).", "RPBE single point on a slab in our DFT code, with a search for lower electronic states, 2 runs (99 to 107 atoms): 28 to 113 s each on 16 vCPUs (AMD EPYC, Intel Xeon).", "rev-vdW-DF2 force constants of an adsorbate by finite differences in our DFT code, 2 runs (107 atoms): 253 to 389 s each on 16 vCPUs (AMD EPYC)."]}